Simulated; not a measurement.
{"formula": "La2Mg3Pt2Al", "space_group": "Cm", "property": "orbital make-up of the electronic states", "method": {"name": "r²SCAN, with Löwdin's projections of the states", "program": "our DFT code", "known_error": "In our tests on 61 crystals, our DFT code and VASP agreed within 0.05 eV on a centre and 1 point on a share nine times in ten, but another choice of orbitals often changes a share by 10 to 60% of itself, and typically moves a centre by 0.1 eV, or by 0.3 for an early metal's d and 0.7 for a metal's p."}, "notes": ["Our DFT code projects the states on free atoms' orbitals, made orthogonal by Löwdin's method, and our own script averages over energy, so counts and shares are approximate.", "A shell's centre is the mean energy of the middle 80% of its filled states, over all its element's atoms, and its marks are the means around their 10% and 90% points. Its count includes its share of the bonds, so a formally empty shell has one too.", "Energies are from the Fermi level, and states are counted down to −12 eV, or −17 for La 5d and Al 3p. A shell may have gaps between its marks, so its centre is a mean and needn't be a level. Weight in a distant band can pull a mark far out, and the centre too.", "Densities of states are of both spins, and are converged to about 5%, except beside narrow peaks and in dips. Those at the Fermi level are averaged over about 0.1 eV, so beside a steep edge they take in its tail.", "The rest of the states lies in shells that aren't named, such as most elements' outer s, or in no orbital, as between the atoms. Most metals' empty p shells aren't projected on, so their neighbours' counts and shares take in part of that weight.", "The d shell of La is wide enough to take in part of the neighbours' states, so its weight in the filled states and at the Fermi level can be too high.", "The f shell of La is empty in the free atom, so its count is mixed in from other states, and its weight in the filled states and at the Fermi level depends much on the projection.", "These states are calculated without spin–orbit coupling, which would split Pt 5d."], "values": {"filled_shells": {"La 5d": {"electrons_per_atom": 2.5, "centre_eV": -2.23, "lower_mark_eV": -4.9, "upper_mark_eV": -0.3}, "La 4f": {"electrons_per_atom": 0.2, "centre_eV": -1.85, "lower_mark_eV": -4.0, "upper_mark_eV": -0.2}, "Pt 5d": {"electrons_per_atom": 9.1, "centre_eV": -3.66, "lower_mark_eV": -4.4, "upper_mark_eV": -2.6}, "Al 3p": {"electrons_per_atom": 2.5, "centre_eV": -2.53, "lower_mark_eV": -5.2, "upper_mark_eV": -0.4}}, "states_at_the_fermi_level_per_eV_per_atom": 0.47, "mean_states_per_eV_per_atom_in_ranges_from_the_fermi_level": {"−1.5 to 0 eV": 0.5, "−0.3 to 0 eV": 0.47, "0 to 0.3 eV": 0.49, "0 to 1.5 eV": 0.6}, "shares_at_the_fermi_level_percent": {"La 5d": 45, "Al 3p": 14, "Pt 5d": 7, "La 4f": 5, "the rest": 30}, "states_at_the_fermi_level_per_eV_per_atom_of_its_element": {"La 5d": 0.84, "La 4f": 0.09, "Pt 5d": 0.13, "Al 3p": 0.51}}, "structure": {"cell": {"a": 10.387, "b": 4.385, "c": 7.976, "beta": 90.7}, "sites": [["La", "2a", 0, 0, 0], ["La", "2a", 0.1193, 0, 0.5146], ["Mg", "2a", 0.401, 0, 0.3057], ["Mg", "2a", 0.4039, 0, 0.6967], ["Mg", "2a", 0.7156, 0, 0.1952], ["Pt", "2a", 0.2756, 0, 0.987], ["Pt", "2a", 0.8311, 0, 0.5143], ["Al", "2a", 0.7186, 0, 0.8099]], "relaxed_in": "r²SCAN", "starting_structure": "a calculated one from the Open Quantum Materials Database"}, "ground_state": {"method": "r²SCAN", "program": "our DFT code", "energy_above_hull_meV_per_atom": 9, "magnetic_order": "none"}, "notes_on_the_results": {"notes": ["Within 1.5 eV of the Fermi level the density of states, per eV and atom and averaged over about 0.1 eV, is highest (0.89) at +1.35 eV. Within 1.5 eV of the Fermi level it is lowest (0.28) at +1.05 eV."]}, "run_times": {"this_property": ["Our DFT code, r²SCAN single point with density of states (8 atoms, 405 k-points, 2,304-point k-mesh for the density of states): 53 s on 16 vCPUs (AMD EPYC)."]}}